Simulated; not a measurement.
{"formula": "Mg3As2", "space_group": "P4_2/nmc", "property": "electric field gradients and quadrupole couplings", "method": {"name": "r²SCAN", "program": "dft", "known_error": "In our tests on 74 crystals, 83 quadrupole couplings of various elements lay typically 10% from the measured ones, and within 25% four times in five, though small ones can be far off."}, "notes": ["The gradients are for atoms at rest. Vzz is the tensor's principal value of largest size. A coupling is the size of eQVzz/h, for the isotope's tabulated quadrupole moment Q (Stone, IAEA, INDC(NDS)-0833, 2021). A site's number counts its element's sites in the structure's order.", "The remaining notes are on the crystal's structure and ground state.", "The gap in r²SCAN is typically 20 to 30% too narrow, by our tests."], "caution": "Some of these results are doubtful; see the notes after them.", "structure": {"origin_choice": 2, "cell": {"a": 8.728, "c": 12.445}, "sites": [["Mg", "8g", 0.25, 0.0275, 0.1219], ["Mg", "8g", 0.25, 0.5065, 0.381], ["Mg", "8g", 0.25, 0.5238, 0.8595], ["As", "4c", 0.75, 0.25, 0.5022], ["As", "4d", 0.25, 0.25, 0.481], ["As", "8f", 0.0066, 0.9934, 0.25]], "relaxed_in": "r²SCAN", "starting_structure": "a guess, made by putting other elements into another crystal's structure, and relaxing or resizing it with learned potentials"}, "values": {"sites": {"Mg1": {"Vzz_1e21_V_per_m2": 1.31, "asymmetry": 0.54, "isotope": "25Mg", "quadrupole_coupling_size_MHz": 6.3, "highest_NQR_line_MHz": 1.8}, "Mg2": {"Vzz_1e21_V_per_m2": -1.23, "asymmetry": 0.51, "isotope": "25Mg", "quadrupole_coupling_size_MHz": 5.94, "highest_NQR_line_MHz": 1.7}, "Mg3": {"Vzz_1e21_V_per_m2": 1.18, "asymmetry": 0.15, "isotope": "25Mg", "quadrupole_coupling_size_MHz": 5.67, "highest_NQR_line_MHz": 1.69}, "As1": {"Vzz_1e21_V_per_m2": -6.78, "asymmetry": 0.82, "Vzz_axis": "at right angles to c", "isotope": "75As", "quadrupole_coupling_size_MHz": 51.0, "highest_NQR_line_MHz": 28.2}, "As2": {"Vzz_1e21_V_per_m2": 6.4, "asymmetry": 0.94, "Vzz_axis": "at right angles to c", "isotope": "75As", "quadrupole_coupling_size_MHz": 48.1, "highest_NQR_line_MHz": 27.4}, "As3": {"Vzz_1e21_V_per_m2": -0.44, "asymmetry": 0.52, "Vzz_axis": "at 77° to its shortest bond (to Mg)", "isotope": "75As", "quadrupole_coupling_size_MHz": 3.29, "highest_NQR_line_MHz": 1.72}}}, "ground_state": {"method": "r²SCAN", "program": "dft", "energy_above_hull_meV_per_atom": 18, "magnetic_order": "none"}, "notes_on_the_results": {"notes": ["By Löwdin's projections, As1's p orbital along the axis of Vzz holds 1.71 electrons, and the two across it 1.67 each on average; As2's p orbital along the axis of Vzz holds 1.67 electrons, and the two across it 1.71 each on average; As3's p orbital along the axis of Vzz holds 1.70 electrons, and the two across it 1.69 each on average. These counts move charge from anions to cations, so they compare only between sites with like neighbours, and to about 0.03 electron. In our tests an imbalance of under 0.2 electron followed the gradient poorly.", "Where the asymmetry is near 1, Vzz's sign and axis say little.", "The remaining notes are on the crystal's structure and ground state.", "The crystal lies 18 meV per atom above another structure of this formula, a measured one (COD 1011347) in space group Ia-3."]}, "run_times": {"this_property": ["r²SCAN single point with electric field gradients (40 atoms, 36 k-points): 6 s on 16 vCPUs (AMD EPYC).", "r²SCAN single point (40 atoms, 36 k-points): 40 s on 16 vCPUs (Intel Xeon).", "Together these used 12 vCPU-minutes."]}}